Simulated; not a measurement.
{"formula": "K2Pb2US6", "space_group": "C2/m", "property": "Bader charges", "method": {"name": "r²SCAN+rVV10, with Bader's analysis of the density", "program": "our DFT code", "known_error": "In our tests on over 100 crystals, our DFT code's and VASP's mean charges of an element differed by 0.01 e in the median, and by about 0.3 e at most, in perchlorates, where our DFT code's match a calculation with all the electrons."}, "notes": ["A Bader charge is not an oxidation state: in a salt it's usually smaller, and in an alloy it also counts how the atoms share the space.", "Our own script averages the atoms' charges, and gives any maximum of the density on a bond between two like atoms of a non-metal or metalloid to those atoms.", "The values leave out spin–orbit coupling.", "The remaining notes are on the crystal's structure and ground state.", "Without spin–orbit coupling, the gap in r²SCAN+rVV10 of a compound of Pb, Bi or Po can be far wider than the real one, as it is in PbTe and Bi₂Te₃.", "With spin–orbit coupling a gap in r²SCAN+rVV10 is usually too narrow, so it needn't be nearer the real one than the gap without."], "values": {"mean_charges_e": {"K": 0.83, "Pb": 1.08, "U": 2.18, "S": -1.0}, "mean_basin_volumes_Å3": {"K": 21.8, "Pb": 24.9, "U": 17.5, "S": 33.1}}, "structure": {"cell": {"a": 7.282, "b": 12.221, "c": 7.621, "beta": 109.34}, "sites": [["K", "4g", 0, 0.1799, 0], ["Pb", "4h", 0, 0.3331, 0.5], ["U", "2c", 0, 0, 0.5], ["S", "4i", 0.2142, 0, 0.2955], ["S", "8j", 0.2194, 0.1495, 0.7044]], "relaxed_in": "r²SCAN+rVV10", "starting_structure": "a calculated one from the Alexandria database"}, "ground_state": {"method": "r²SCAN+rVV10", "program": "our DFT code", "energy_above_hull_meV_per_atom": 39, "magnetic_order": "none"}, "notes_on_the_results": {"notes": ["The basins leave out 3% of the cell, where the density is under 0.001 electrons per bohr³."]}, "run_times": {"this_property": ["Our DFT code, r²SCAN+rVV10 single point with Bader charges (11 atoms, 135 k-points): 16 s on 16 vCPUs (Intel Xeon)."]}}